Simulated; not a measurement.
{"reaction": "BBr3 + NH3 → BBr2(NH2) + HBr", "what": "Exchange of Br in boron tribromide with NH3, in the gas", "ligands": {"NH2": "amido"}, "about": "Each species is calculated as one uncharged molecule in vacuum, in its lowest form found, whatever its form in a real solid, liquid or vapour. Molecules are chosen to fill series, and some have never been made.", "series": ["Exchange of Br in MBr3 with NH3, in the gas", "Exchange of X in BX3 with NH3, in the gas", "Exchange of Br in BBr3 with a co-reactant, in the gas"], "method": {"program": "The DFT code, in Gaussian basis sets, with all electrons and scalar relativity (X2C).", "structures": "Shapes, conformers and spins were searched with the learned potential OrbMol-v2. The lowest few of each spin were then relaxed in PBE0-D3(BJ), which also gave the harmonic vibrations. That used x2c-TZVPPall on C and H, and the energies' basis on other atoms.", "energies": "Single points on those structures, each with a search for lower electronic states, in x2c-TZVPPall (quadruple zeta from K on) with added diffuse functions, and with no counterpoise correction. Open shells are unrestricted, and so is a singlet where that lowers it. Each species has the spin that is lowest in ωB97M-V, which is the main method. ωB97M(2) is a double hybrid.", "CCSD(T)": "On restricted Hartree–Fock orbitals, in x2c-TZVPPall, plus MP2's change on going to x2c-QZVPPall with added diffuse functions. Hf to Hg instead have cc-pwCVTZ-PP and cc-pwCVQZ-PP, with core potentials. The valence is correlated, with any shells just under it, and the rest is frozen. It isn't extrapolated to a complete basis.", "thermal_terms": "An ideal gas at 1 bar, of rigid rotors with PBE0-D3(BJ)'s unscaled harmonic vibrations. The entropy of modes under about 100 cm⁻¹ is damped by Grimme's formula. Only one conformer counts, so entropies and free energies of floppy molecules are rough. All the methods share these terms, and the spin–orbit shift.", "charges_and_bond_orders": "Intrinsic charges and spin populations come from the DFT code's own form of intrinsic atomic orbitals, and bond orders are Wiberg–Mayer indices in similar orbitals.", "spin_orbit_coupling": "Only degenerate radicals' first-order lowering is counted, from their PBE0 orbitals, or for a free atom from the DFT code's built-in PBE atom."}, "check_against_measurements": "This reaction counts as unchecked, as the check had too few cases like it. On 30 measured exchange enthalpies (nearly all the mean, per ligand, of replacing all of a centre's halides, methyls or hydrides with HF or water), ωB97M-V is off by a mean of 5 kJ/mol (11%), and passes the marks that were set beforehand.", "check_of_the_search": "Of 139 random reactions that were searched again, with 2.5 times the effort and other random starts, 0 of 263 species and 2 of 32 saddles came out over 4 kJ/mol lower. The largest fall in a barrier was 41 kJ/mol (13%). The reaction enthalpies moved by a mean of 0.1 kJ/mol (0.04%). That leaves out 1 whose repeat hadn't ended.", "products_less_reactants": {"enthalpy_at_298_K_kJ_per_mol": {"ωB97M-V": -69.5, "PBE0-D3(BJ)": -64.1, "r²SCAN-D4": -63.7, "ωB97M(2)": -65.6, "CCSD(T)": -63.9}, "agreement": "The 5 values agree on its sign. They span 6 kJ/mol, or 8% of ωB97M-V's.", "its_parts_kJ_per_mol": {"ωB97M-V electronic energy": -64.3, "spin–orbit shift": 0.0, "PBE0-D3(BJ) zero-point energy": -3.7, "heating to 298 K": -1.4}, "PBE0-D3(BJ)_entropy_at_298_K_J_per_mol_K": -1, "ωB97M-V_Gibbs_energy_at_1_bar_kJ_per_mol": {"298 K": -69, "500 K": -70, "700 K": -70}, "D3(BJ)_dispersion's_part_of_PBE0's_value_kJ_per_mol": 1.0}, "barrier": {"path": "One step, in the reactant's spin, in which one molecule of the co-reactant binds to the centre, and passes a hydrogen to the leaving ligand's donor atom. No other mechanism was searched, and one may be faster. Any complex of the two reactants isn't calculated here. Where a Lewis acid meets a base such as NH3 or H2O, the barrier from their complex can be higher by 100 kJ/mol or more.", "search": "It's the lowest found in 16 tries with the learned potential OrbMol-v2, refined in PBE0-D3(BJ). It was followed downhill to both sides in PBE0-D3(BJ) too.", "check_against_measurements": "This kind of step is unchecked, as the check had no such case. A check on 9 measured activation energies (of β-hydride elimination from alkyls of B, Al and Ga, and of the decay of SiH4, Si2H6 and GeH4) missed its marks, as only 5 gave a saddle in PBE0. With ωB97M-V added for such saddles, 9 of the same cases give one, and ωB97M-V is off by a mean of 10 kJ/mol (6.3%), and most on Si2H6, whose saddle lies under its products. Its changes between like molecules are 83% off, and too few are clear for a verdict.", "from_the_separate_reactants_to_the_saddle_without_tunnelling": {"enthalpy_at_298_K_kJ_per_mol": {"ωB97M-V": 0.7, "PBE0-D3(BJ)": -11.2, "r²SCAN-D4": -11.9, "ωB97M(2)": 3.4, "CCSD(T)": 5.8}, "agreement": "The 5 values disagree on its sign. They span 18 kJ/mol.", "its_parts_kJ_per_mol": {"ωB97M-V electronic energy": 5.0, "spin–orbit shift": 0.0, "PBE0-D3(BJ) zero-point energy": 0.9, "heating to 298 K": -5.2}, "PBE0-D3(BJ)_entropy_at_298_K_J_per_mol_K": -144, "ωB97M-V_Gibbs_energy_at_1_bar_kJ_per_mol": {"298 K": 44, "500 K": 74, "700 K": 105}, "D3(BJ)_dispersion's_part_of_PBE0's_value_kJ_per_mol": -9.8}, "saddle_in_PBE0-D3(BJ)": {"imaginary_wavenumber_cm⁻¹": 616, "breaking": [{"bond": "N–H", "length_Å": 1.189, "order": 0.49}, {"bond": "B–Br", "length_Å": 2.91, "order": 0.2}], "forming": [{"bond": "Br–H", "length_Å": 1.795, "order": 0.38}, {"bond": "B–N", "length_Å": 1.502, "order": 0.9}], "moving_hydrogen's_intrinsic_charge_e": 0.29, "centre's_intrinsic_charge_e": 0.15, "atoms_Å": "B 0.000 0.000 0.000; Br -0.819 -1.560 -0.686; Br -0.921 1.264 1.064; Br 0.681 1.508 -2.393; N 1.500 0.070 -0.026; H 1.532 0.697 -1.036; H 1.918 0.605 0.727; H 1.969 -0.819 -0.155"}}, "rates": {"method": "Transition-state theory for this one path, with no tunnelling or recrossing, for a free precursor molecule in 100 Pa of the co-reactant. It's capped where the step or its reverse would outrun the collisions of hard spheres 5 Å across. Where the two bind by over about 90 kJ/mol, most of the precursor can be held as their complex, and reacts more slowly than this. It's the forward rate alone, in the high-pressure limit, so a small molecule at a reactor's pressure can be far slower, and a surface far faster. The rates aren't checked against measurements, and an error of 10 kJ/mol changes one 8-fold at 300 °C. The methods share their entropies, whose error can be tenfold too, and isn't in the spread.", "200 °C": {"log10_of_the_rate_per_s": {"ωB97M-V": 2.2, "PBE0-D3(BJ)": 3.6, "r²SCAN-D4": 3.6, "ωB97M(2)": 1.9, "CCSD(T)": 1.7}, "spread_across_methods_in_powers_of_ten": 2.0, "in_ωB97M-V": {"set_by": "the saddle", "ΔH_kJ_per_mol": 0, "log10_of_the_prefactor_of_exp(−ΔH/RT)_per_s": 2.3}}, "300 °C": {"log10_of_the_rate_per_s": {"ωB97M-V": 2.3, "PBE0-D3(BJ)": 3.4, "r²SCAN-D4": 3.4, "ωB97M(2)": 2.0, "CCSD(T)": 1.8}, "spread_across_methods_in_powers_of_ten": 1.6, "in_ωB97M-V": {"set_by": "the saddle", "ΔH_kJ_per_mol": 1, "log10_of_the_prefactor_of_exp(−ΔH/RT)_per_s": 2.3}}, "400 °C": {"log10_of_the_rate_per_s": {"ωB97M-V": 2.3, "PBE0-D3(BJ)": 3.2, "r²SCAN-D4": 3.3, "ωB97M(2)": 2.1, "CCSD(T)": 1.9}, "spread_across_methods_in_powers_of_ten": 1.4, "in_ωB97M-V": {"set_by": "the saddle", "ΔH_kJ_per_mol": 1, "log10_of_the_prefactor_of_exp(−ΔH/RT)_per_s": 2.4}}}, "species": [{"species": "BBr3", "name": "boron tribromide", "formula": "BBr3", "spin": "singlet", "starts_relaxed": {"by the learned potential": 16, "by DFT, until clearly higher": 3}, "in_PBE0-D3(BJ)": {"bonds_to_the_centre": [{"ligand": "Br", "count": 3, "distances_Å": {"B–Br": 1.894}, "bond_order": 1.24, "relaxed_force_constant_N_per_m": 291, "ligand's_intrinsic_charge_e": 0.02}], "angles_degrees": {"Br–B–Br": [120]}, "centre's_charge_e": {"intrinsic": -0.05, "Bader": 1.67}, "dipole_moment_D": 0.0, "highest_filled_level_eV": -8.27, "orbital_gap_eV": 6.2, "zero_point_energy_kJ_per_mol": 15.8, "entropy_at_298_K_J_per_mol_K": 324, "strongest_harmonic_infrared_bands_[cm⁻¹,km/mol]": [[834, 570]], "atoms_Å": "B 0.000 0.000 0.000; Br 0.045 -1.893 -0.015; Br -1.156 0.911 1.192; Br 1.111 0.983 -1.178"}}, {"species": "NH3", "name": "ammonia", "formula": "H3N", "smiles": "N", "spin": "singlet"}, {"species": "BBr2(NH2)", "name": "aminodibromoborane", "formula": "H2BBr2N", "spin": "singlet", "starts_relaxed": {"by the learned potential": 24, "by DFT, until clearly higher": 3}, "in_PBE0-D3(BJ)": {"bonds_to_the_centre": [{"ligand": "Br", "count": 2, "distances_Å": {"B–Br": 1.92}, "bond_order": 1.13, "relaxed_force_constant_N_per_m": 271, "ligand's_intrinsic_charge_e": -0.07}, {"ligand": "NH2", "count": 1, "distances_Å": {"B–N": 1.381}, "bond_order": 1.36, "relaxed_force_constant_N_per_m": 695, "ligand's_intrinsic_charge_e": -0.01}], "angles_degrees": {"Br–B–Br": [120], "Br–B–N": [120]}, "centre's_charge_e": {"intrinsic": 0.15, "Bader": 1.92}, "dipole_moment_D": 2.72, "highest_filled_level_eV": -8.09, "orbital_gap_eV": 7.64, "zero_point_energy_kJ_per_mol": 86.7, "entropy_at_298_K_J_per_mol_K": 317, "strongest_harmonic_infrared_bands_[cm⁻¹,km/mol]": [[543, 145], [706, 114], [1045, 239], [1360, 131], [1619, 190]], "atoms_Å": "B 0.000 0.000 0.000; Br -0.526 1.835 0.201; Br 1.288 -0.481 -1.340; N -0.546 -0.971 0.816; H -0.295 -1.941 0.740; H -1.222 -0.757 1.528"}}, {"species": "HBr", "name": "hydrogen bromide", "formula": "HBr", "smiles": "Br", "spin": "singlet"}], "run_times": ["search over shapes, conformers and spins, with the learned potential OrbMol-v2, 4 runs (2 to 6 atoms): 10 to 25 s each on 4 vCPUs (AMD EPYC).", "PBE0-D3(BJ) relaxations and vibrations, in the DFT code, 4 runs (2 to 6 atoms): 6 to 361 s each on 4 vCPUs (AMD EPYC).", "single points in four functionals, with PBE0's charges and bond orders, in the DFT code, 5 runs (2 to 8 atoms): 10 to 117 s each on 4 vCPUs (AMD EPYC).", "CCSD(T) in a triple-zeta basis, and MP2 in a quadruple-zeta one, in the DFT code, 2 runs (4 to 6 atoms): 27 s each on 8 vCPUs (AMD EPYC).", "CCSD(T) in a triple-zeta basis, and MP2 in a quadruple-zeta one, in the DFT code, 2 runs (2 to 4 atoms): 3 s each on 4 vCPUs (AMD EPYC).", "search for the saddle point, with the learned potential OrbMol-v2 (8 atoms): 64 s on 4 vCPUs (AMD EPYC).", "PBE0-D3(BJ) saddle search and vibrations, in the DFT code (8 atoms): 674 s on 4 vCPUs (AMD EPYC).", "CCSD(T) in a triple-zeta basis, and MP2 in a quadruple-zeta one, in the DFT code (8 atoms): 71 s on 16 vCPUs (AMD EPYC)."]}